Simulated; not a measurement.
{"formula": "SnGeMoO6", "space_group": "P4_2nm", "property": "magnetic ground state among collinear orders", "method": {"name": "r²SCAN", "program": "dft", "known_error": "On insulators without a U in our tests, it told rightly whether a magnet has a net moment or is an antiferromagnet in 124 of 135, missed measured ordered moments by 0.4 μB on average, and gave an order to 9 of 22 that really have none. Its competing phases and elements may have used one too. Put on one zero, their energies agreed within 0.13 meV per atom in nine of ten, but about one magnetic run in fifty ended in another state."}, "notes": ["The moments are spins alone, and a site's is that within a sphere whose radius is about 0.4 of its atom's shortest bond. That holds only a third to three quarters of a 4d or 5d ion's spin.", "A label such as O3 counts that element's sites, in the structure's order.", "The values with spin–orbit coupling rest on a further run, with no atom moved and the spins started along c. All the others leave it out."], "caution": "Some of these results are doubtful; see the notes after them.", "values": {"magnetic_order": "antiferromagnetic", "kind_of_order_is_decided_in_this_method": true, "net_moment_μB_per_formula_unit": 0.0, "site_moments_μB": {"Mo": [1.06, -1.06], "O3": [0.04, -0.04, 0.0]}, "with_spin_orbit": {"sizes_of_spin_moments_μB": {"Mo": 1.06}}, "without_it_on_the_same_k_points": {"sizes_of_spin_moments_μB": {"Mo": 1.06}}, "list_of_orders": [{"order": "the ground state's order (spins opposed in half of the Mo–Mo pairs at 4.61 Å and half at 5.67 Å)", "energy_meV_per_magnetic_atom": -13.3}, {"order": "spins opposed in all of the Mo–Mo pairs at 4.61 Å and half at 5.67 Å", "energy_meV_per_magnetic_atom": -8.3}, {"order": "spins opposed in none of the Mo–Mo pairs at 4.61 Å and all at 5.67 Å", "energy_meV_per_magnetic_atom": -7.3}, {"order": "spins opposed in none of the Mo–Mo pairs at 4.61 Å and half at 5.67 Å", "energy_meV_per_magnetic_atom": -4.4}, {"order": "parallel spins", "energy_meV_per_magnetic_atom": 0}]}, "structure": {"cell": {"a": 4.611, "c": 9.27}, "sites": [["Sn", "2a", 0, 0, 0], ["Ge", "2a", 0, 0, 0.3343], ["Mo", "2a", 0, 0, 0.6681], ["O", "4c", 0.1869, 0.1869, 0.4921], ["O", "4c", 0.1931, 0.1931, 0.177], ["O", "4c", 0.2079, 0.2079, 0.832]], "relaxed_in": "r²SCAN", "starting_structure": "a calculated one from the Alexandria database"}, "ground_state": {"method": "r²SCAN", "program": "dft", "energy_above_hull_meV_per_atom": 84}, "notes_on_the_results": {"notes": ["By their coarse meshes of k-points, the list's energies can be several meV off.", "Spins are opposed in half of the Mo–Mo pairs at 4.61 Å and in half at 5.67 Å. The spins form (100) layers 2.3 Å apart, two up and two down.", "This is the lowest state found from eight collinear starts. The list's distances and energies, per Mo, are from rougher runs with fewer k-points, on the structure relaxed from parallel spins. With the two compared states relaxed and with the full k-points, this state lies 16.9 meV per Mo below parallel spins. The list leaves out the state without moments, which lies at +544.", "In its magnetic order, a distortion strains the crystal by up to 0.6% and shifts atoms by up to 0.02 Å, which is averaged out in the structure that is given. Before that averaging, Mo has 6 O (2 at 2.00, 2 at 2.01 and 2 at 2.06 Å).", "Without a U, the gap in r²SCAN of a compound with moments on an open d shell can be several times too narrow."]}}